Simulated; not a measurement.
{"formula": "V4W", "space_group": "R-3m", "property": "magnetic ground state among collinear orders", "method": {"name": "r²SCAN", "program": "dft", "known_error": "On metals of V to Ni other than oxides and halides in our tests, it told rightly whether a magnet has a net moment or is an antiferromagnet in 82 of 96, made strong magnets' net moments 14% too large on average, and gave moments to 13 of 22 that have no magnetic order. Its competing phases and elements may have used any of our builds. Put on one zero, their energies agreed within 0.13 meV per atom in nine of ten, but about one magnetic run in fifty ended in another state."}, "notes": ["The moments are spins alone, and a site's is that within a sphere whose radius is about 0.4 of its atom's shortest bond.", "A label such as V1 counts that element's sites, in the structure's order.", "The values with spin–orbit coupling rest on a further run, with no atom moved and the spins started along c. All the others leave it out.", "Plain r²SCAN's moments in the antiferromagnetic metals that we tested were about right where the measured ones are large, but 1 to 2 μB too high where those are about 2 μB or less. Plain r²SCAN also gives moments, small or large, to many metals that have no magnetic order."], "caution": "Some of these results are doubtful; see the notes after them.", "structure": {"cell": {"a": 4.264, "c": 13.153}, "sites": [["V", "6c", 0, 0, 0.1976], ["V", "6c", 0, 0, 0.4011], ["W", "3a", 0, 0, 0]], "relaxed_in": "r²SCAN", "starting_structure": "a calculated one from the Alexandria database"}, "values": {"magnetic_order": "antiferromagnetic", "kind_of_order_is_decided_in_this_method": false, "net_moment_μB_per_formula_unit": 0.0, "site_moments_μB": {"V1": [0.37, -0.37], "V2": [0.09, -0.09]}, "with_spin_orbit": {"sizes_of_spin_moments_μB": {"V": {"from": 0.09, "to": 0.41}}}, "without_it_on_the_same_k_points": {"sizes_of_spin_moments_μB": {"V": {"from": 0.09, "to": 0.43}}}, "list_of_orders": [{"order": "the ground state's order (spins opposed in all of the V1–V1 pairs at 4.33 Å)", "energy_meV_per_magnetic_atom": -1.6}, {"order": "parallel spins (0.2 μB on V)", "energy_meV_per_magnetic_atom": -0.7}, {"order": "no moments", "energy_meV_per_magnetic_atom": 0}]}, "ground_state": {"method": "r²SCAN", "program": "dft", "energy_above_hull_meV_per_atom": 3}, "notes_on_the_results": {"notes": ["By their coarse meshes of k-points, the list's energies can be several meV off.", "The magnetic order is undecided, since the lowest states are too close to rank with confidence. One of them has a net moment of 0.6 μB per formula unit, and the values are for another. Spins are parallel out to 4.26 Å, and opposed in all of the V1–V1 pairs at 4.34 Å and in none at 4.99 Å. DFT often gives a metal weak moments that the real one lacks, so this one's may not be real.", "This is the lowest state found from nine collinear starts. The list's distances and energies, per magnetic atom, are from rougher runs with fewer k-points, on the structure relaxed from parallel spins. With the two compared states relaxed and with the full k-points, this state lies 1.5 meV per magnetic atom below the state without moments. The atoms that count as magnetic here are half of the V."]}}